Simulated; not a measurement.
{"formula": "Fe2Pd8Te", "space_group": "C2/m", "property": "band gap", "method": {"name": "HSE06, without phonons or spin–orbit coupling", "program": "dft", "known_error": "In our tests HSE06 left no gap in two magnets that are measured to have one of about 1 eV or more."}, "notes": ["The calculation keeps the crystal's symmetry, so it could miss a gap that needs orbitals or charges to order, or atoms to pair.", "Spin–orbit coupling, which is left out, can open a gap in a partly filled 4d or 5d shell.", "The remaining notes are on the crystal's structure and ground state.", "r²SCAN can give a metal moments that are too large, or that the real one lacks, and can choose the wrong order."], "caution": "The crystal's structure or ground state is in some doubt; see the notes after the results.", "values": {"band_gap_eV": 0.0}, "structure": {"cell": {"a": 13.947, "b": 4.048, "c": 6.178, "beta": 105.6}, "sites": [["Fe", "4i", 0.2798, 0, 0.3462], ["Pd", "4i", 0.1007, 0, 0.4685], ["Pd", "4i", 0.1802, 0, 0.9247], ["Pd", "4i", 0.3416, 0, 0.7724], ["Pd", "4i", 0.4558, 0, 0.2669], ["Te", "2a", 0, 0, 0]], "relaxed_in": "r²SCAN", "starting_structure": "a calculated one from the Alexandria database"}, "ground_state": {"method": "r²SCAN", "program": "dft", "energy_above_hull_meV_per_atom": 39, "band_gap_eV": 0.0, "band_gap_with_spin_orbit_eV": 0.0, "magnetic_order": "ferromagnetic", "kind_of_order_is_decided_in_this_method": false}, "notes_on_the_results": {"notes": ["Neither spin has a gap at the Fermi level in HSE06.", "The remaining notes are on the crystal's structure and ground state.", "The magnetic order is undecided, since the lowest states are too close to rank with confidence."]}, "run_times": {"this_property": ["HSE06 single point with band energies, 2 runs (11 atoms, 135 k-points, bands at 15 k-points, spin-polarised): 2.1 to 2.3 min each on 16 vCPUs (AMD EPYC).", "PBEsol+U single point, 2 runs (11 atoms, 16 k-points, spin-polarised): 10 to 11 s each on 4 vCPUs (AMD EPYC).", "PBEsol+U search for the lowest filling of the orbitals (11 atoms, 16 k-points, spin-polarised, light settings): 86 s on 4 vCPUs (AMD EPYC).", "Together these used 78 vCPU-minutes."]}}